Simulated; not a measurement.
{"formula": "NaCe3Se4", "space_group": "Pm-3m", "property": "orbital make-up of the electronic states", "method": {"name": "r²SCAN+rVV10, with Löwdin's projections of the states", "program": "our DFT code", "known_error": "In our tests on 61 crystals, our DFT code and VASP agreed within 0.05 eV on a centre and 1 point on a share nine times in ten, but another choice of orbitals often changes a share by 10 to 60% of itself, and typically moves a centre by 0.1 eV, or by 0.3 for an early metal's d and 0.7 for a metal's p."}, "notes": ["Our DFT code projects the states on free atoms' orbitals, made orthogonal by Löwdin's method, and our own script averages over energy, so counts and shares are approximate.", "A shell's centre is the mean energy of the middle 80% of its filled states, over all its element's atoms, and its marks are the means around their 10% and 90% points. Its count includes its share of the bonds, so a formally empty shell has one too.", "Energies are from the Fermi level, and states are counted down to −12 eV, or −17 for Ce 5d and Se 4p. A shell may have gaps between its marks, so its centre is a mean and needn't be a level. Weight in a distant band can pull a mark far out, and the centre too.", "Densities of states are of both spins, and are converged to about 5%, except beside narrow peaks and in dips. Those at the Fermi level are averaged over about 0.1 eV, so beside a steep edge they take in its tail.", "The rest of the states lies in shells that aren't named, such as most elements' outer s, or in no orbital, as between the atoms. Most metals' empty p shells aren't projected on, so their neighbours' counts and shares take in part of that weight.", "The d shell of Ce is wide enough to take in part of the neighbours' states, so its weight in the filled states and at the Fermi level can be too high.", "These states are calculated without spin–orbit coupling, which would split Ce 4f and Se 4p.", "The remaining notes are on the crystal's structure and ground state.", "r²SCAN leaves the 4f electron of trivalent Ce at the Fermi level, which can make an insulator a metal. A partly filled 4f shell has several states in r²SCAN, and a calculation can end in one that is up to 0.1 eV per atom above the lowest.", "r²SCAN+rVV10 can give a metal moments that are too large, or that the real one lacks, and can choose the wrong order."], "structure": {"cell": {"a": 5.992}, "sites": [["Na", "1a", 0, 0, 0], ["Ce", "3c", 0, 0.5, 0.5], ["Se", "1b", 0.5, 0.5, 0.5], ["Se", "3d", 0.5, 0, 0]], "relaxed_in": "r²SCAN+rVV10", "starting_structure": "a calculated one from the Alexandria database"}, "values": {"filled_shells": {"Ce 5d": {"electrons_per_atom": 2.0, "centre_eV": null, "lower_mark_eV": null, "upper_mark_eV": -0.4}, "Ce 4f": {"electrons_per_atom": 1.2, "centre_eV": -0.69, "lower_mark_eV": -2.4, "upper_mark_eV": -0.3}, "Se 4p": {"electrons_per_atom": 4.6, "centre_eV": -3.94, "lower_mark_eV": -5.0, "upper_mark_eV": -2.9}}, "states_at_the_fermi_level_per_eV_per_atom": 0.43, "mean_states_per_eV_per_atom_in_ranges_from_the_fermi_level": {"−1.5 to 0 eV": 0.42, "−0.3 to 0 eV": 0.38, "0 to 0.3 eV": 0.76, "0 to 1.5 eV": 2.9}, "shares_at_the_fermi_level_percent": {"Ce 5d": 50, "Ce 4f": 43, "Se 4p": 4, "the rest": 4}, "states_at_the_fermi_level_per_eV_per_atom_of_its_element": {"Ce 5d": 0.57, "Ce 4f": 0.49, "Se 4p": 0.033}}, "ground_state": {"method": "r²SCAN+rVV10", "program": "our DFT code", "energy_above_hull_meV_per_atom": 14, "magnetic_order": "antiferromagnetic", "kind_of_order_is_decided_in_this_method": false}, "notes_on_the_results": {"notes": ["Part of Ce 5d lies far down, among the s bands, which pull its lower mark down to −10.2 eV, and can pull its centre too, which comes out at −3.64 eV, so neither is given as a value.", "Within 1.5 eV of the Fermi level the density of states, per eV and atom and averaged over about 0.1 eV, is highest (8.09) at +1.30 eV. It stays above half of that from +1.12 to +1.48 eV. Unaveraged, it is under 0.002, as in a gap or a very light band, from about −2.56 to −1.11 eV.", "The remaining notes are on the crystal's structure and ground state.", "The crystal lies 14 meV per atom above another structure of this formula, one from Alexandria in space group Pm-3m, which starts out like this one and relaxes to a lower minimum."]}, "run_times": {"this_property": ["Our DFT code, r²SCAN+rVV10 single point with density of states (16 atoms, 5×5×5 k-mesh, 10×10×10 k-mesh for the density of states, spin-polarised): 3.9 min on 16 vCPUs (Intel Xeon)."]}}